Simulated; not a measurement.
{"formula": "Na2S2", "space_group": "P6_3/mmc", "property": "lattice thermal conductivity", "of": {"temperature_K": 300}, "method": {"name": "the phonons' Boltzmann equation with three-phonon, four-phonon and isotope scattering, and wave-like tunnelling between branches, on forces from r²SCAN", "program": "The DFT code, phono3py 4.13 and FourPhonon 1.3, with our own scripts for the force constants", "known_error": "In our test of r²SCAN near 300 K on 7 crystals with such strongly damped phonons, it was typically a factor of 1.4 from the measured value, and mostly too low."}, "notes": ["The conductivity is a mean over directions, for the perfect lattice as it is at 0 K, whether or not that survives to this temperature.", "The force constants were fitted to the forces in 78 randomly displaced supercells, with Born charges found by perturbation theory with r²SCAN.", "The strongest bonds set the cubic forces' share, which says little of a loosely held atom.", "The carriers' medians are weighted by the heat that each mode carries, and that of the free path needn't be the product of the other two. These medians follow whichever modes still carry the heat, so more scattering can raise them.", "Branches are counted from the lowest at each wavevector.", "The phonons' mesh has 1,183 wavevectors, and a listed mode's share of the heat is that of all its equivalent wavevectors together. The modes nearest Γ also stand for the longer waves that the mesh misses, so their shares, and those of the lowest frequencies, depend on the mesh. The four-phonon rates are sampled at random, so the lifetime and share of a mode that is scattered mostly that way can be far off.", "Tunnelling between branches is in the conductivity, and is left out of the shares of the heat and of the medians.", "An element's sites are numbered in the order in which the structure lists them.", "Wavevectors q are in the reciprocal axes of the conventional cell.", "The remaining notes are on the crystal's structure and ground state.", "The gap in r²SCAN is typically 20 to 30% too narrow, by our tests."], "caution": "Some of these results are doubtful; see the notes after them.", "values": {"conductivity_W_per_m_K": 1.9, "conductivity_by_axis_W_per_m_K": {"a": 2.2, "b": 2.2, "c": 1.3}, "isotopically_pure_conductivity_W_per_m_K": 1.9, "conductivity_in_100_nm_grains_W_per_m_K": 1.7, "conductivity_by_axis_within_one_100_nm_grain_W_per_m_K": {"a": 1.9, "b": 1.9, "c": 1.1}, "frequency_below_which_heat_is_carried_in_100_nm_grains_cm-1": {"50%": 81, "90%": 151}, "percent_of_heat_by_the_lowest_three_branches_in_100_nm_grains": 53, "lattice_thermal_diffusivity_mm2_per_s": 1.1, "isochoric_heat_capacity_MJ_per_m3_K": 1.75, "heat_carriers": {"median_free_path_nm": 6.2, "median_speed_km_per_s": 2.5, "median_lifetime_ps": 2.6, "percent_of_heat_capacity_that_carries_half_the_heat": 3.2}, "frequency_below_which_heat_is_carried_cm-1": {"50%": 75, "90%": 147}, "percent_of_heat_by_frequency_cm-1": {"0 to 20": 5, "20 to 40": 20, "40 to 60": 10, "60 to 80": 19, "80 to 100": 18, "100 to 120": 10, "120 to 140": 6, "140 to 160": 5, "160 to 180": 4, "over 180": 3}, "percent_of_heat_by_branch": {"1": 17, "2": 22, "3": 19, "4": 8, "5": 9, "6": 6, "7 to 24": 19}, "modes_that_carry_the_most_heat": [{"branch": 3, "at": "q = (1/13, 0, 0)", "equivalent_wavevectors": 6, "frequency_cm-1": 35, "speed_km_per_s": 5.2, "lifetime_ps": 14, "percent_of_heat": 5.0}, {"branch": 2, "at": "q = (1/13, 0, 0)", "equivalent_wavevectors": 6, "frequency_cm-1": 18, "speed_km_per_s": 2.7, "lifetime_ps": 33, "percent_of_heat": 3.4}, {"branch": 2, "at": "q = (1/13, 0, 1/7)", "equivalent_wavevectors": 12, "frequency_cm-1": 25, "speed_km_per_s": 3.1, "lifetime_ps": 13, "percent_of_heat": 2.9}, {"branch": 3, "at": "q = (1/13, 0, 1/7)", "equivalent_wavevectors": 12, "frequency_cm-1": 39, "speed_km_per_s": 4.8, "lifetime_ps": 4.8, "percent_of_heat": 2.4}, {"branch": 3, "at": "q = (0, 0, 1/7)", "equivalent_wavevectors": 2, "frequency_cm-1": 23, "speed_km_per_s": 4.9, "lifetime_ps": 25, "percent_of_heat": 1.9}, {"branch": 1, "at": "q = (1/13, 0, 1/7)", "equivalent_wavevectors": 12, "frequency_cm-1": 22, "speed_km_per_s": 2.6, "lifetime_ps": 11, "percent_of_heat": 1.7}, {"branch": 3, "at": "q = (1/13, 1/13, 1/7)", "equivalent_wavevectors": 12, "frequency_cm-1": 61, "speed_km_per_s": 4.3, "lifetime_ps": 4.6, "percent_of_heat": 1.5}, {"branch": 3, "at": "q = (1/13, 1/13, 0)", "equivalent_wavevectors": 6, "frequency_cm-1": 58, "speed_km_per_s": 4.6, "lifetime_ps": 7.0, "percent_of_heat": 1.4}], "heat_capacity_weighted_anharmonic_linewidth_percent_of_frequency": 4.5, "cubic_forces_at_classical_thermal_displacements_percent_of_harmonic": 27, "four_phonon_percent_of_heat_carrying_phonons_scattering": 16, "tunnelling_percent_of_conductivity": 11}, "structure": {"cell": {"a": 4.457, "c": 10.214}, "sites": [["Na", "2a", 0, 0, 0], ["Na", "2c", "1/3", "2/3", 0.25], ["S", "4f", "1/3", "2/3", 0.6443]], "relaxed_in": "r²SCAN", "starting_structure": "a calculated one from the Materials Project"}, "ground_state": {"method": "r²SCAN", "program": "dft", "energy_above_hull_meV_per_atom": 0, "magnetic_order": "none"}, "notes_on_the_results": {"notes": ["The conductivity would be 21% higher without four-phonon scattering, and 1% higher in the relaxation-time approximation.", "Our own correction for the longest sound waves, which phono3py's mesh samples poorly, gives 8% of the conductivity.", "The grains' walls are taken to scatter every phonon. The conductivity in grains includes 0.20 W/(m K) of tunnelling, which was calculated again with the walls' scattering added to the modes' widths. The values by axis within one grain include tunnelling.", "Tunnelling isn't calculated again for the mean values without four-phonon scattering and with one isotope of each element, but is held at 0.20 W/(m K).", "By the fitted force constants, the lowest optical mode at Γ is 67 cm⁻¹, moving the atoms mostly perpendicular to c, with 72% of its kinetic energy on S and 28% on Na (28% on Na2); and the lowest mode of the waves that double the cell, at A, is 41 cm⁻¹, moving the atoms mostly perpendicular to c, with 61% of its kinetic energy on S and 39% on Na (22% on Na2 and 18% on Na1). A mode can be low because its atoms are heavy, so these shares needn't show which atom is held most loosely.", "At 300 K its phonons are strongly damped. Heat then also shifts their frequencies, which is left out, and can change the value by a third or more.", "A separate calculation of its harmonic spectrum, by frozen waves, found no imaginary mode at its own wavevectors."]}, "run_times": {"this_property": ["Drawing of randomly displaced supercells: 1 s on 4 vCPUs (AMD EPYC).", "r²SCAN single point, 50 runs: from 5 s (40 atoms, 8 k-points) to 15 s (40 atoms, 30 k-points) on 16 vCPUs (AMD EPYC), summing to 6.8 min.", "r²SCAN single point, 32 runs: from 10 s (24 atoms, 16 k-points) to 18 s (32 atoms, 12 k-points) on 4 vCPUs (AMD EPYC), summing to 7.3 min.", "r²SCAN DFPT permittivity and Born charges with their ground state (8 atoms, 108 k-points, further k-points of its own for the field's response): 19 s on 4 vCPUs (AMD EPYC).", "phono3py and FourPhonon, phonon Boltzmann transport with three-phonon scattering and randomly sampled four-phonon processes, after a fit of force constants to given forces (8 atoms, 1,183 three-phonon q-points): 2.0 min on 16 vCPUs (AMD EPYC).", "Together these used 2.9 vCPU-hours."]}}